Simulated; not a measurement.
{"formula": "ThV2O7·2H2O", "space_group": "P-1", "property": "orbital make-up of the electronic states", "method": {"name": "r²SCAN, with Löwdin's projections of the states", "program": "our DFT code", "known_error": "In our tests on 61 crystals, our DFT code and VASP agreed within 0.05 eV on a centre and 1 point on a share nine times in ten, but another choice of orbitals often changes a share by 10 to 60% of itself, and typically moves a centre by 0.1 eV, or by 0.3 for an early metal's d and 0.7 for a metal's p."}, "notes": ["Our DFT code projects the states on free atoms' orbitals, made orthogonal by Löwdin's method, and our own script averages over energy, so counts and shares are approximate.", "A shell's centre is the mean energy of the middle 80% of its filled states, over all its element's atoms, and its marks are the means around their 10% and 90% points. Its count includes its share of the bonds, so a formally empty shell has one too.", "What a shell has below the lowest energy that is counted, as in the 2s bands of N, O and F, is left out, so its count can be short.", "Energies are from the valence-band top, and states are counted down to −12 eV. A shell may have gaps between its marks, so its centre is a mean and needn't be a level. Weight in a distant band can pull a mark far out, and the centre too.", "The shares of the highest filled and the lowest empty state are means over any states that are degenerate with them. Those within 0.3 eV can differ, since a flatter band nearby can outweigh that state.", "In reality the 5f states of Th are much changed by spin–orbit coupling and by correlation, which are left out, so their figures are only a rough guide.", "The rest of the states lies in shells that aren't named, such as most elements' outer s, or in no orbital, as between the atoms. Most metals' empty p shells aren't projected on, so their neighbours' counts and shares take in part of that weight.", "The d shell of Th is wide enough to take in part of the neighbours' states, so its weight in the filled states can be too high.", "The f shell of Th is empty in the free atom, so its count is mixed in from other states, and its weight in the filled states depends much on the projection.", "r²SCAN puts the empty f levels of Th too low, so their share of the lowest empty states can be too high.", "These states are calculated without spin–orbit coupling, which would split Th 5f and Th 6d.", "The remaining notes are on the crystal's structure and ground state.", "In our tests on thirteen oxides of pentavalent V, the gap in r²SCAN was from 13% narrower than the measured one to 30% wider, and more often wider."], "values": {"filled_shells": {"Th 6d": {"electrons_per_atom": 1.3, "centre_eV": -3.07, "lower_mark_eV": -4.2, "upper_mark_eV": -1.2}, "Th 5f": {"electrons_per_atom": 0.5, "centre_eV": -1.94, "lower_mark_eV": -3.7, "upper_mark_eV": -0.5}, "V 3d": {"electrons_per_atom": 2.9, "centre_eV": -2.91, "lower_mark_eV": -3.9, "upper_mark_eV": -1.6}, "O 2p": {"electrons_per_atom": 4.8, "centre_eV": -2.1, "lower_mark_eV": -4.9, "upper_mark_eV": -0.4}, "H 1s": {"electrons_per_atom": 0.3, "centre_eV": -6.51, "lower_mark_eV": -7.2, "upper_mark_eV": -3.7}}, "shares_within_0.3_eV_of_the_valence_band_top_percent": {"O 2p": 96, "V 3d": 1, "Th 5f": 1, "Th 6d": 1, "the rest": 2}, "shares_within_0.3_eV_of_the_conduction_band_bottom_percent": {"V 3d": 70, "O 2p": 21, "Th 5f": 4, "Th 6d": 2, "the rest": 2}, "shares_of_the_highest_filled_state_percent": {"O 2p": 97, "V 3d": 1, "Th 5f": 1, "the rest": 2}, "shares_of_the_lowest_empty_state_percent": {"V 3d": 70, "O 2p": 18, "Th 6d": 7, "Th 5f": 2, "the rest": 2}}, "structure": {"cell": {"a": 7.037, "b": 7.413, "c": 7.7, "alpha": 77.89, "beta": 74.78, "gamma": 85.45}, "sites": [["Th", "2i", 0.1451, 0.2551, 0.4153], ["V", "2i", 0.2277, 0.7926, 0.2071], ["V", "2i", 0.2925, 0.8371, 0.756], ["O", "2i", 0.1107, 0.5964, 0.3394], ["O", "2i", 0.1206, 0.9524, 0.3399], ["O", "2i", 0.1561, 0.702, 0.6846], ["O", "2i", 0.1681, 0.8438, 0.9912], ["O", "2i", 0.2013, 0.3169, 0.0656], ["O", "2i", 0.2936, 0.0445, 0.6225], ["O", "2i", 0.3135, 0.3964, 0.5915], ["O", "2i", 0.4664, 0.7733, 0.1785], ["O", "2i", 0.4773, 0.2515, 0.2587], ["H", "2i", 0.0972, 0.2866, 0.0164], ["H", "2i", 0.2694, 0.5141, 0.6314], ["H", "2i", 0.327, 0.284, 0.9854], ["H", "2i", 0.401, 0.3294, 0.6648]], "relaxed_in": "r²SCAN", "starting_structure": "a measured one from the Crystallography Open Database"}, "ground_state": {"method": "r²SCAN", "program": "our DFT code", "energy_above_hull_meV_per_atom": 0, "magnetic_order": "none"}, "run_times": {"this_property": ["Our DFT code, r²SCAN single point with density of states (32 atoms, 4×4×4 k-mesh, 8×8×8 k-mesh for the density of states): 1.8 min on 16 vCPUs (AMD EPYC)."]}}